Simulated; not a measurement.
{"series": "on bare Rh(111): MF₆ dissociates at its bond to F", "what_changes": "the central atom M", "about": "These values are gathered from the members' own records, and the series may have further members that aren't given here. A pair of members is compared in the methods that have both. The methods disagree on it if two put it in opposite orders, each by more than any stated margin, and it's otherwise too close to tell if one is within that margin. Signs are counted likewise. A percentage is null where the mean size is within the margin. Agreement between methods doesn't show that they're right.", "quantities": [{"quantity": "the largest rise on the whole way from the reactants to the products, any desorption included, in eV", "methods_and_checks": ["Plane-wave PAW DFT on slabs in the DFT code, with no zero-point terms. A learned potential proposed the structures, r²SCAN+rVV10 converged them, and any other method is a single point on those. This sort of step missed our check against measurements. Against 10 barriers from the gas to the dissociation of H₂, CH₄ and NH₃ on elemental metals, derived from experiments, r²SCAN+rVV10 was off by 0.34 eV on average (55% of their mean size), and too low in 9. Of 24 differences over 0.3 eV between those cases, r²SCAN+rVV10 had the right sign in 24, and was off by 0.26 eV (35%) on average. Most of the references are for a rigid face, where ours relaxes. That of H₂ on Ru is on the way in from the gas, where ours is a later saddle. No precursor was checked. RPBE has no dispersion term, so can put a state that dispersion binds, as it does a large adsorbed molecule, far too high. The methods' agreement is therefore also counted without it."], "members": [{"member": "Mo", "note": "Its own record lists a doubt.", "r²SCAN+rVV10": 0.32, "rev-vdW-DF2": 0.42, "RPBE": 1.18}, {"member": "W", "note": "Its own record lists a doubt. One of its bonds parts where no saddle was located, so its value may be too low. Its saddle is very loose, or another motion's.", "r²SCAN+rVV10": 0.31, "rev-vdW-DF2": 0.28, "RPBE": 1.7}], "agreement": {"margin": 0.03, "all methods but RPBE": {"on_each_member's_sign": {"agree": 2, "disagree": 0}, "on_each_pair's_order": {"agree": 0, "disagree": 0, "too_close_to_tell": 1}}, "all methods": {"on_each_member's_sign": {"agree": 2, "disagree": 0}, "on_each_pair's_order": {"agree": 0, "disagree": 1}}, "rev-vdW-DF2 against r²SCAN+rVV10": {"on_each_member's_sign": {"agree": 2, "disagree": 0}, "on_each_pair's_order": {"agree": 0, "disagree": 0, "too_close_to_tell": 1}, "mean_difference": 0.035, "mean_absolute_difference_as_percent_of_the_mean_size": 20.6, "mean_absolute_difference_in_changes_between_members_as_percent_of_their_mean_size": null}, "RPBE against r²SCAN+rVV10": {"on_each_member's_sign": {"agree": 2, "disagree": 0}, "on_each_pair's_order": {"agree": 0, "disagree": 0, "too_close_to_tell": 1}, "mean_difference": 1.12, "mean_absolute_difference_as_percent_of_the_mean_size": 357.1, "mean_absolute_difference_in_changes_between_members_as_percent_of_their_mean_size": null}}}, {"quantity": "the adsorption energy, in eV", "methods_and_checks": ["Plane-wave PAW DFT on slabs in the DFT code, with no zero-point terms. A learned potential proposed the structures, r²SCAN+rVV10 converged them, and any other method is a single point on those. This sort of step missed our check against measurements. Against 10 barriers from the gas to the dissociation of H₂, CH₄ and NH₃ on elemental metals, derived from experiments, r²SCAN+rVV10 was off by 0.34 eV on average (55% of their mean size), and too low in 9. Of 24 differences over 0.3 eV between those cases, r²SCAN+rVV10 had the right sign in 24, and was off by 0.26 eV (35%) on average. Most of the references are for a rigid face, where ours relaxes. That of H₂ on Ru is on the way in from the gas, where ours is a later saddle. No precursor was checked. RPBE has no dispersion term, so can put a state that dispersion binds, as it does a large adsorbed molecule, far too high. The methods' agreement is therefore also counted without it."], "members": [{"member": "Mo", "note": "Its own record lists a doubt.", "r²SCAN+rVV10": -1.58, "rev-vdW-DF2": -0.88, "RPBE": 0.03}, {"member": "W", "note": "Its own record lists a doubt.", "r²SCAN+rVV10": -0.7, "rev-vdW-DF2": -0.04, "RPBE": 1.44}], "agreement": {"margin": 0.03, "all methods but RPBE": {"on_each_member's_sign": {"agree": 2, "disagree": 0}, "on_each_pair's_order": {"agree": 1, "disagree": 0}}, "all methods": {"on_each_member's_sign": {"agree": 0, "disagree": 1, "too_close_to_tell": 1}, "on_each_pair's_order": {"agree": 1, "disagree": 0}}, "rev-vdW-DF2 against r²SCAN+rVV10": {"on_each_member's_sign": {"agree": 2, "disagree": 0}, "on_each_pair's_order": {"agree": 1, "disagree": 0}, "mean_difference": 0.68, "mean_absolute_difference_as_percent_of_the_mean_size": 59.6, "mean_absolute_difference_in_changes_between_members_as_percent_of_their_mean_size": 4.5}, "RPBE against r²SCAN+rVV10": {"on_each_member's_sign": {"agree": 0, "disagree": 1, "too_close_to_tell": 1}, "on_each_pair's_order": {"agree": 1, "disagree": 0}, "mean_difference": 1.88, "mean_absolute_difference_as_percent_of_the_mean_size": 164.5, "mean_absolute_difference_in_changes_between_members_as_percent_of_their_mean_size": 60.2}}}, {"quantity": "the reaction energy, in eV", "methods_and_checks": ["Plane-wave PAW DFT on slabs in the DFT code, with no zero-point terms. A learned potential proposed the structures, r²SCAN+rVV10 converged them, and any other method is a single point on those. This sort of step missed our check against measurements. Against 10 barriers from the gas to the dissociation of H₂, CH₄ and NH₃ on elemental metals, derived from experiments, r²SCAN+rVV10 was off by 0.34 eV on average (55% of their mean size), and too low in 9. Of 24 differences over 0.3 eV between those cases, r²SCAN+rVV10 had the right sign in 24, and was off by 0.26 eV (35%) on average. Most of the references are for a rigid face, where ours relaxes. That of H₂ on Ru is on the way in from the gas, where ours is a later saddle. No precursor was checked. RPBE has no dispersion term, so can put a state that dispersion binds, as it does a large adsorbed molecule, far too high. The methods' agreement is therefore also counted without it."], "members": [{"member": "Mo", "note": "Its own record lists a doubt.", "r²SCAN+rVV10": -1.42, "rev-vdW-DF2": -0.57, "RPBE": 1.0}, {"member": "W", "note": "Its own record lists a doubt.", "r²SCAN+rVV10": -0.65, "rev-vdW-DF2": -0.06, "RPBE": 1.22}], "agreement": {"margin": 0.03, "all methods but RPBE": {"on_each_member's_sign": {"agree": 2, "disagree": 0}, "on_each_pair's_order": {"agree": 1, "disagree": 0}}, "all methods": {"on_each_member's_sign": {"agree": 0, "disagree": 2}, "on_each_pair's_order": {"agree": 1, "disagree": 0}}, "rev-vdW-DF2 against r²SCAN+rVV10": {"on_each_member's_sign": {"agree": 2, "disagree": 0}, "on_each_pair's_order": {"agree": 1, "disagree": 0}, "mean_difference": 0.72, "mean_absolute_difference_as_percent_of_the_mean_size": 69.6, "mean_absolute_difference_in_changes_between_members_as_percent_of_their_mean_size": 33.8}, "RPBE against r²SCAN+rVV10": {"on_each_member's_sign": {"agree": 0, "disagree": 2}, "on_each_pair's_order": {"agree": 1, "disagree": 0}, "mean_difference": 2.15, "mean_absolute_difference_as_percent_of_the_mean_size": 207.2, "mean_absolute_difference_in_changes_between_members_as_percent_of_their_mean_size": 71.4}}}]}